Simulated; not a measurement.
{"formula": "Zr3Rh2PdZnIn2", "space_group": "Amm2", "property": "plasma frequency and Fermi velocity", "method": {"name": "r²SCAN", "program": "The DFT code and BoltzTraP2 26.3.1", "known_error": "In our tests on 28 metals, its plasma frequencies missed the measured ones by 13% in the median and were mostly too high, most of all in the magnets Fe and FeSn, at 1.7 and 2.6 times the measured."}, "notes": ["BoltzTraP2 interpolated the bands from 1450 irreducible k-points. The sums over the Fermi surface are at 300 K, without spin–orbit coupling. The plasma frequency is Drude's, unscreened. All electrons are taken to have one mean free path λ, which isn't calculated. Correlations that make electrons heavier are left out."], "values": {"plasma_frequency_eV": 3.05, "rms_fermi_velocity_1e5_m_per_s": 3.23, "resistivity_times_mean_free_path_1e-16_ohm_m2": 18.7, "lowest_plasma_frequency_eV": 2.08, "highest_plasma_frequency_eV": 4.34, "resistivity_times_mean_free_path_along_best_axis_1e-16_ohm_m2": 10.1, "resistivity_times_mean_free_path_along_worst_axis_1e-16_ohm_m2": 36.4}, "structure": {"cell": {"a": 3.411, "b": 12.958, "c": 7.478}, "sites": [["Zr", "2a", 0, 0, 0], ["Zr", "4d", 0, 0.194, 0.3675], ["Rh", "4e", 0.5, 0.1653, 0.084], ["Pd", "2a", 0, 0, 0.5566], ["Zn", "2b", 0.5, 0, 0.3023], ["In", "4e", 0.5, 0.1322, 0.7153]], "relaxed_in": "r²SCAN", "starting_structure": "a calculated one from the Open Quantum Materials Database"}, "ground_state": {"method": "r²SCAN", "program": "dft", "energy_above_hull_meV_per_atom": 9, "magnetic_order": "none"}, "notes_on_the_results": {"notes": ["The plasma frequency is 4.34 eV along a, 2.19 along c and 2.08 along b, with a root mean square of 3.05. On their own k-mesh, these sums have 0.63 states per eV and atom at the Fermi level.", "The resistivity times λ is 10.1 × 10⁻¹⁶ Ω m² along a, 29.5 along c and 36.4 along b, with a harmonic mean of 18.7."]}, "run_times": {"this_property": ["r²SCAN single point with band energies (9 atoms, 288 k-points, bands at 84 k-points): 29 s on 4 vCPUs (AMD EPYC).", "r²SCAN single point with band energies, 6 runs (9 atoms, 288 k-points): from 15 s (bands at 228 k-points) to 52 s (bands at 1,450 k-points) on 16 vCPUs (AMD EPYC), summing to 2.7 min.", "BoltzTraP2, band interpolation and Boltzmann transport, 4 runs (9 atoms, 6 bands): from 5 s (84 irreducible k-points) to 14 s (1,450 irreducible k-points) on 4 vCPUs (AMD EPYC), summing to 30 s.", "Together these used 47 vCPU-minutes."]}}